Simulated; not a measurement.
{"formula": "Cu3Zn(OH)6Cl2", "space_group": "R-3m", "property": "relaxed structure and formation energy", "method": {"name": "r²SCAN", "program": "dft", "known_error": "On oxides and halides in our tests, it missed measured formation enthalpies by 0.07 eV per atom and volumes by 1% on average. Its competing phases and elements may have used any of our builds. Put on one zero, their energies agreed within 0.13 meV per atom in nine of ten, but about one magnetic run in fifty ended in another state."}, "notes": ["The hull is built from a list of measured and predicted phases of these elements, in the same method. Most of those were relaxed by a learned potential and then loosely by DFT, which in a few left the potential's cell as it was.", "In our tests the cohesive energies of 22 transition metals missed by 0.4 eV per atom on average, and a compound carries its elements' errors in proportion.", "The formation energy leaves out zero-point energy, which matters with so much hydrogen.", "Its gap is called direct or indirect in the zone of the magnetic cell, which is twice as large as the crystal's primitive cell and folds its bands.", "r²SCAN can choose the wrong magnetic order, or give one to a crystal that really has none."], "caution": "Some of these results are doubtful; see the notes after them.", "structure": {"cell": {"a": 6.863, "c": 13.907}, "sites": [["Cu", "9d", 0.5, 0, 0.5], ["Zn", "3a", 0, 0, 0], ["O", "18h", 0.1265, 0.8735, 0.1067], ["H", "18h", 0.1319, 0.8681, 0.5888], ["Cl", "6c", 0, 0, 0.3112]], "relaxed_in": "r²SCAN", "before_relaxation": {"source": "a measured one from the Crystallography Open Database", "space_group": "R-3m", "cell": {"a": 6.834, "c": 14.075}, "sites": [["Cu", "9d", 0.5, 0, 0.5], ["Zn", "3a", 0, 0, 0], ["O", "18h", 0.1277, 0.8723, 0.1055], ["H", "18h", 0.1375, 0.8625, 0.5862], ["Cl", "6c", 0, 0, 0.3057]]}}, "values": {"formation_energy_eV_per_atom": -1.03, "energy_above_hull_meV_per_atom": 0, "cohesive_energy_eV_per_atom": 3.63, "band_gap_eV": 1.41, "gap_is_direct": true, "least_direct_gap_eV": 1.41, "density_g_per_cm3": 3.77, "volume_Å3_per_atom": 10.5, "magnetic_order": "antiferromagnetic", "kind_of_order_is_decided_in_this_method": true, "net_moment_μB_per_formula_unit": 0.0, "dimensions_of_bonding": 3, "is_polar": false, "nearest_neighbours_Å": {"O–H": 0.98, "Cu–O": 1.98, "H–Cl": 2.1, "Zn–O": 2.11}, "neighbours": {"Cu": "4 O at 1.98 Å and 2 Cl at 2.82 Å [CuO₄Cl₂ octahedron, uneven bonds, angles 82 to 98°]", "Zn": "6 O at 2.11 Å [ZnO₆ octahedron, angles 76 to 104°]", "O": "1 H at 0.98 Å, 2 Cu at 1.98 Å and 1 Zn at 2.11 Å", "H": "1 O at 0.98 Å, facing 1 Cl at 2.10 Å (O–H···Cl 163°)", "Cl": "3 H at 2.10 Å (bonded to other atoms) and 3 Cu at 2.82 Å"}, "shortest_distances_of_other_pairs_Å": {"Cu–Zn": 3.05, "Cu–Cu": 3.43}, "lowest_mixture_of_other_formulas": [{"formula": "Cu2(OH)3Cl", "space_group": "Pnma", "share_of_atoms": 0.5, "formation_energy_eV_per_atom": -0.916, "structure_is_from": "the Materials Project"}, {"formula": "CuZn(OH)3Cl", "space_group": "P2_1/m", "share_of_atoms": 0.5, "formation_energy_eV_per_atom": -1.129, "structure_is_from": "the Materials Project"}], "energy_above_that_mixture_meV_per_atom": -8}, "measured": ["Measured at an unlisted temperature: a = 6.834 Å and c = 14.075 Å (Braithwaite et al., Mineralogical Magazine, 2004; COD 9013943). The relaxed volume is 0.3% smaller. In the measured cell, the relaxed fractional coordinates put every atom within 0.08 Å of its measured place.", "Measurements find no magnetic order, down to 0.05 K (quoted by Ono et al., arXiv:0811.3291, 2008).", "The measured Weiss temperature is about −314 K (quoted by Inosov, arXiv:1806.10967, 2018).", "Measured: volume 10.54 Å³/atom (diffraction).", "Measured: volume 10.49 Å³/atom (150 K, diffraction)."], "notes_on_the_results": {"notes": ["DFT reaches this structure both by itself and after a learned potential has taken the relaxation's first steps. No distortion of lower symmetry was looked for, except any that an order of spins or orbitals brings, so the crystal may be unstable against one.", "Through its 4 O and 2 Cl, Cu shares edges with 4 Cu and 2 Zn. Through its 6 O, Zn shares edges with 6 Cu.", "The formation energy is relative to fcc Cu, hcp Zn, O₂ molecules, H₂ molecules and Cl₂ molecules.", "Learned potentials relaxed some other structures of this formula and put them higher, and DFT didn't calculate them, so one may still be lower. The nearest is in space group P-3m1, and is estimated to lie about 5 meV per atom higher.", "The relaxed crystal is itself among the listed phases, one from the Materials Project, and the Materials Project or the COD lists a sample in its space group.", "A non-collinear magnetic order, of which none was calculated, is likely to be lower.", "In its magnetic order, a distortion strains the crystal by up to 0.3% and shifts atoms by up to 0.02 Å, which is averaged out in the structure that is given.", "Without a U, the gap in r²SCAN of a compound with moments on an open d shell can be several times too narrow."]}, "run_times": {"relaxation_and_ground_state": ["r²SCAN single point, 5 runs (18 atoms): from 7 s (98 k-points, light settings) to 12 s (4×4×4 k-mesh, spin-polarised) on 4 vCPUs (AMD EPYC), summing to 51 s.", "r²SCAN single point, 7 runs (spin-polarised): from 5 s (36 atoms, 49 k-points, light settings) to 12 s (36 atoms, 64 k-points, light settings) on 16 vCPUs (AMD EPYC), summing to 58 s.", "r²SCAN relaxation, 8 runs (spin-polarised): from 5 s (18 atoms, 4×4×4 k-mesh, 2 steps) to 34 s (36 atoms, 108 k-points, 2 steps) on 16 vCPUs (AMD EPYC), summing to 1.8 min.", "r²SCAN single point with band energies, 3 runs (36 atoms, 108 k-points, spin-polarised): from 33 s (bands at 18 k-points) to 83 s (bands at 86 k-points) on 16 vCPUs (AMD EPYC), summing to 2.6 min.", "Together these used 90 vCPU-minutes."]}}